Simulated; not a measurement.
{"series": "Binding of C₃H₄N₂, to give Pd(II) with n × imidazole, at a net charge of +2", "what_changes": "the number of ligands, n", "about": "These values are gathered from the members' own records, and the series may have further members that aren't given here. A pair of members is compared in the methods that have both. The methods disagree on it if two put it in opposite orders, each by more than any stated margin, and it's otherwise too close to tell if one is within that margin. Signs are counted likewise. A percentage is null where the mean size is within the margin. Agreement between methods doesn't show that they're right.", "quantities": [{"quantity": "log₁₀ K of binding, with 12 outer waters", "methods_and_checks": ["Single points in def2-TZVPD and SMD water, with any CCSD(T) in a local approximation (DLPNO) and near its basis limit, on B3LYP-D4's structures and vibrations of the lowest forms that a learned potential proposed, at 25 °C. Any CCSD(T) has ωB97M-V's outer waters. All methods share their arrangements, which scatter by about 6 kJ/mol a solute, so small differences between members may be chance. Against 553 binding constants that were measured, or follow from measured constants, ωB97M-V's values with 12 outer waters were 2.5 powers of ten off on average (50% of their mean size), with a mean error of +1.8. The other methods' average misses were: PBE0-D3(BJ) 3.3, r²SCAN-D4 2.9, CCSD(T) 2.5 (on 131). Between like-charged cases that differ only in the ion or the ligand, the 2741 changes were off by 67% of their measured mean size, and 92% of the 1754 of a power of ten or more had the right sign. Within one oxidation state, the 2708 changes were off by 67% of their measured mean size, and 92% of the 1736 of a power of ten or more had the right sign. The check of ωB97M-V, whose marks were 2 powers of ten, 50% and 85%, was missed."], "members": [{"member": "n = 1", "note": "[Pd(H₂O)₄]²⁺ + C₃H₄N₂ ⇌ [Pd(C₃H₄N₂)(H₂O)₃]²⁺ + H₂O. Its record lists a doubt.", "ωB97M-V": 11.6, "PBE0-D3(BJ)": 12.7, "r²SCAN-D4": 11.8, "CCSD(T)": 12.8}, {"member": "n = 2", "note": "[Pd(C₃H₄N₂)(H₂O)₃]²⁺ + C₃H₄N₂ ⇌ [Pd(C₃H₄N₂)₂(H₂O)₂]²⁺ + H₂O. Its record lists a doubt.", "ωB97M-V": 9.7, "PBE0-D3(BJ)": 9.6, "r²SCAN-D4": 9.4, "CCSD(T)": 10.7}], "agreement": {"margin": 0.5, "all methods": {"on_each_member's_sign": {"agree": 2, "disagree": 0}, "on_each_pair's_order": {"agree": 1, "disagree": 0}}, "PBE0-D3(BJ) against ωB97M-V": {"on_each_member's_sign": {"agree": 2, "disagree": 0}, "on_each_pair's_order": {"agree": 1, "disagree": 0}, "mean_difference": 0.5, "mean_absolute_difference_as_percent_of_the_mean_size": 5.6, "mean_absolute_difference_in_changes_between_members_as_percent_of_their_mean_size": 63.2}, "r²SCAN-D4 against ωB97M-V": {"on_each_member's_sign": {"agree": 2, "disagree": 0}, "on_each_pair's_order": {"agree": 1, "disagree": 0}, "mean_difference": -0.05, "mean_absolute_difference_as_percent_of_the_mean_size": 2.3, "mean_absolute_difference_in_changes_between_members_as_percent_of_their_mean_size": 26.3}, "CCSD(T) against ωB97M-V": {"on_each_member's_sign": {"agree": 2, "disagree": 0}, "on_each_pair's_order": {"agree": 1, "disagree": 0}, "mean_difference": 1.1, "mean_absolute_difference_as_percent_of_the_mean_size": 10.3, "mean_absolute_difference_in_changes_between_members_as_percent_of_their_mean_size": 10.5}}}, {"quantity": "log₁₀ K of binding, with no outer waters", "methods_and_checks": ["Single points in def2-TZVPD and SMD water, with any CCSD(T) in a local approximation (DLPNO) and near its basis limit, on B3LYP-D4's structures and vibrations of the lowest forms that a learned potential proposed, at 25 °C. Each species' form was chosen by ωB97M-V, allowing for outer waters, and so needn't be its lowest without them, or in another method. Against 553 binding constants that were measured, or follow from measured constants, ωB97M-V's values with no outer waters were 9.3 powers of ten off on average (185% of their mean size), with a mean error of +9.3. The other methods' average misses were: PBE0-D3(BJ) 10.0, r²SCAN-D4 10.1, LC-ωPBE-D3(BJ) 10.4, CCSD(T) 9.1 (on 188). Between like-charged cases that differ only in the ion or the ligand, the 2741 changes were off by 121% of their measured mean size, and 93% of the 1754 of a power of ten or more had the right sign. Within one oxidation state, the 2708 changes were off by 120% of their measured mean size, and 93% of the 1736 of a power of ten or more had the right sign. The check of ωB97M-V, whose marks were 2 powers of ten, 50% and 85%, was missed."], "members": [{"member": "n = 1", "note": "[Pd(H₂O)₄]²⁺ + C₃H₄N₂ ⇌ [Pd(C₃H₄N₂)(H₂O)₃]²⁺ + H₂O. Its record lists a doubt.", "ωB97M-V": 12.9, "PBE0-D3(BJ)": 14.2, "r²SCAN-D4": 13.9, "LC-ωPBE-D3(BJ)": 14.7, "CCSD(T)": 14.1}, {"member": "n = 2", "note": "[Pd(C₃H₄N₂)(H₂O)₃]²⁺ + C₃H₄N₂ ⇌ [Pd(C₃H₄N₂)₂(H₂O)₂]²⁺ + H₂O. Its record lists a doubt.", "ωB97M-V": 12.6, "PBE0-D3(BJ)": 13.7, "r²SCAN-D4": 13.4, "LC-ωPBE-D3(BJ)": 14.2, "CCSD(T)": 13.6}], "agreement": {"margin": 0.5, "all methods": {"on_each_member's_sign": {"agree": 2, "disagree": 0}, "on_each_pair's_order": {"agree": 0, "disagree": 0, "too_close_to_tell": 1}}, "PBE0-D3(BJ) against ωB97M-V": {"on_each_member's_sign": {"agree": 2, "disagree": 0}, "on_each_pair's_order": {"agree": 0, "disagree": 0, "too_close_to_tell": 1}, "mean_difference": 1.2, "mean_absolute_difference_as_percent_of_the_mean_size": 9.4, "mean_absolute_difference_in_changes_between_members_as_percent_of_their_mean_size": null}, "r²SCAN-D4 against ωB97M-V": {"on_each_member's_sign": {"agree": 2, "disagree": 0}, "on_each_pair's_order": {"agree": 0, "disagree": 0, "too_close_to_tell": 1}, "mean_difference": 0.9, "mean_absolute_difference_as_percent_of_the_mean_size": 7.1, "mean_absolute_difference_in_changes_between_members_as_percent_of_their_mean_size": null}, "LC-ωPBE-D3(BJ) against ωB97M-V": {"on_each_member's_sign": {"agree": 2, "disagree": 0}, "on_each_pair's_order": {"agree": 0, "disagree": 0, "too_close_to_tell": 1}, "mean_difference": 1.7, "mean_absolute_difference_as_percent_of_the_mean_size": 13.3, "mean_absolute_difference_in_changes_between_members_as_percent_of_their_mean_size": null}, "CCSD(T) against ωB97M-V": {"on_each_member's_sign": {"agree": 2, "disagree": 0}, "on_each_pair's_order": {"agree": 0, "disagree": 0, "too_close_to_tell": 1}, "mean_difference": 1.1, "mean_absolute_difference_as_percent_of_the_mean_size": 8.6, "mean_absolute_difference_in_changes_between_members_as_percent_of_their_mean_size": null}}}, {"quantity": "the product's shortest bond from the centre to that ligand, in Å", "methods_and_checks": ["B3LYP-D4 in C-PCM water, with no outer waters. Each species' form was chosen by ωB97M-V, allowing for outer waters, and so needn't be its lowest without them, or in another method."], "members": [{"member": "n = 1", "note": "In [Pd(C₃H₄N₂)(H₂O)₃]²⁺.", "B3LYP-D4": 1.974}, {"member": "n = 2", "note": "In [Pd(C₃H₄N₂)₂(H₂O)₂]²⁺.", "B3LYP-D4": 1.982}]}]}